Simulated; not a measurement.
{"formula": "Na2B4O7", "space_group": "P-1", "property": "relaxed structure and ground state", "method": {"name": "SCAN", "program": "VASP 6.6.1", "in_general": "The crystal is relaxed with density functional theory in VASP, a plane-wave PAW code, using SCAN, a meta-GGA functional, with spin. DFT starts from a learned potential's guess (PET-MAD or PET-OMat) where that lies near the starting structure, and from the starting structure too where the guess goes far. A few collinear magnetic orders are tried wherever a moment survives, and the relaxation keeps the starting symmetry unless such an order lowers it. All this is at 0 K, for perfectly ordered crystals, without zero-point energy, spin–orbit coupling, a Hubbard U or long-range dispersion forces. VASP gives the energies, forces and stresses, and our own optimiser moves the atoms and the cell, with the stress corrected for the finite cutoff."}, "values": {"volume_Å3_per_atom": 11.07, "density_g_per_cm3": 2.32, "formation_energy_eV_per_atom": -2.554, "band_gap_eV": 5.22, "least_direct_gap_eV": 5.27, "magnetic_order": "none"}, "structure": {"cell": {"a": 6.486, "b": 8.576, "c": 10.402, "alpha": 93.13, "beta": 94.82, "gamma": 90.59}, "sites": [["Na", "2i", 0.032, 0.0398, 0.2689], ["Na", "2i", 0.0539, 0.5808, 0.6429], ["Na", "2i", 0.3263, 0.1593, 0.4816], ["Na", "2i", 0.3923, 0.3741, 0.8864], ["B", "2i", 0.1132, 0.3226, 0.0777], ["B", "2i", 0.1527, 0.7384, 0.0914], ["B", "2i", 0.1713, 0.7792, 0.4761], ["B", "2i", 0.2467, 0.74, 0.8676], ["B", "2i", 0.3448, 0.5549, 0.3696], ["B", "2i", 0.3824, 0.8137, 0.2996], ["B", "2i", 0.4324, 0.3226, 0.2313], ["B", "2i", 0.4472, 0.949, 0.7813], ["O", "2i", 0.0247, 0.8214, 0.548], ["O", "2i", 0.022, 0.7087, 0.8349], ["O", "2i", 0.0524, 0.3058, 0.9461], ["O", "2i", 0.1886, 0.8024, 0.2131], ["O", "2i", 0.195, 0.6132, 0.4465], ["O", "2i", 0.2813, 0.9043, 0.8425], ["O", "2i", 0.2996, 0.7183, 0.0072], ["O", "2i", 0.3108, 0.3676, 0.1114], ["O", "2i", 0.3155, 0.8762, 0.425], ["O", "2i", 0.352, 0.3985, 0.3484], ["O", "2i", 0.3555, 0.6366, 0.7838], ["O", "2i", 0.4011, 0.1532, 0.2497], ["O", "2i", 0.4516, 0.0994, 0.7455], ["O", "2i", 0.4672, 0.6559, 0.3138]], "relaxed_in": "SCAN", "starting_structure": "a measured one from the Crystallography Open Database", "before_relaxation": {"space_group": "P-1", "cell": {"a": 6.549, "b": 8.626, "c": 10.491, "alpha": 93.25, "beta": 94.87, "gamma": 90.84}, "sites": [["Na", "2i", 0.0229, 0.0362, 0.2725], ["Na", "2i", 0.0608, 0.5781, 0.6437], ["Na", "2i", 0.3247, 0.1606, 0.4823], ["Na", "2i", 0.3898, 0.367, 0.8875], ["B", "2i", 0.1079, 0.3192, 0.0778], ["B", "2i", 0.1555, 0.7444, 0.0909], ["B", "2i", 0.1715, 0.7778, 0.4741], ["B", "2i", 0.2507, 0.7399, 0.8685], ["B", "2i", 0.3445, 0.556, 0.3666], ["B", "2i", 0.3817, 0.8155, 0.2994], ["B", "2i", 0.4291, 0.3227, 0.2288], ["B", "2i", 0.4489, 0.9466, 0.7797], ["O", "2i", 0.0253, 0.8189, 0.5449], ["O", "2i", 0.0281, 0.7053, 0.8351], ["O", "2i", 0.049, 0.2966, 0.9473], ["O", "2i", 0.1913, 0.8067, 0.2124], ["O", "2i", 0.1965, 0.6127, 0.4443], ["O", "2i", 0.284, 0.9026, 0.8408], ["O", "2i", 0.3016, 0.7226, 0.008], ["O", "2i", 0.3049, 0.3636, 0.1101], ["O", "2i", 0.3144, 0.8756, 0.4243], ["O", "2i", 0.3513, 0.4007, 0.345], ["O", "2i", 0.3607, 0.6348, 0.7879], ["O", "2i", 0.4005, 0.1544, 0.2497], ["O", "2i", 0.4516, 0.096, 0.7425], ["O", "2i", 0.4653, 0.6584, 0.3116]]}}, "measured": ["Measured at 298 K: a = 6.549 Å, b = 8.626 Å, c = 10.491 Å, α = 93.25°, β = 94.87° and γ = 90.84° (Nishiyasu and Kyono, Journal of Mineralogical and Petrological Sciences, 2023; COD 1570775). The relaxed volume is 2.3% smaller. In the measured cell, the relaxed fractional coordinates put every atom within 0.09 Å of its measured place."], "notes_on_the_results": {"notes": ["Relaxed Na₂B₄O₇: space group P-1, 52 atoms in the primitive cell, 11.07 Å³ per atom, 2.32 g/cm³", "Neighbours: Na1 has 6 O at 2.25 to 2.79 Å [1 more O at 3.33 Å]. Na2 has 6 O at 2.25 to 2.65 Å. Na3 and Na4 have 7 O at 2.28 to 2.92 Å [more O from 3.23 Å]. B1, B2, B3, B5 and B8 have 3 O at 1.30 to 1.45 Å. B4, B6 and B7 have 4 O at 1.43 to 1.49 Å. O1 has 1 B at 1.30 Å and 3 Na (1 at 2.25, 1 at 2.28 and 1 at 2.34 Å). O2, O5, O11 and O12 have 2 B at 1.35 to 1.49 Å (117 to 124° apart) and 2 Na at 2.25 to 2.60 Å. O3, O4, O6 and O7 have 2 B at 1.35 to 1.49 Å (118 to 130° apart) and 1 Na at 2.32 to 2.41 Å. O8 and O14 have 2 B at 1.35 to 1.49 Å (115 to 124° apart) and 2 Na (1 at 2.34 to 2.45 and 1 at 2.82 to 2.92 Å). O9 has 2 B at 1.40 and 1.48 Å (113° apart) and 3 Na (2 at 2.47 and 1 at 2.79 Å). O10 and O13 have 2 B at 1.35 to 1.49 Å (123 to 129° apart) and 2 Na at 2.55 to 2.87 Å. The shortest Na–B distance is 2.65 Å and Na–Na 2.93 Å.", "Formation energy: −2.554 eV per atom, from bcc Na (space group Im-3m), α-rhombohedral B (space group R-3m) and O₂ molecules.", "Magnetism: no moments survive from a start with parallel spins.", "Band gap (SCAN): 5.22 eV, indirect, from the zone-boundary point k = (0, 0.5, −0.5) to Γ. The least direct gap is 5.27 eV, at Γ. Here k is in the reciprocal axes of the conventional cell."]}, "run_times": {"this_calculation": ["The learned potential PET-MAD, first guess at the structure, which DFT may not use (52 atoms): 20 s on 4 vCPUs (Intel Xeon).", "VASP, SCAN single point, 2 runs (52 atoms): 10 min (12 k-points, spin-polarised, light settings) and 14 min (40 k-points) on 16 vCPUs (AMD EPYC).", "The learned potential PET-OMat, finite-difference Hessian to precondition DFT's relaxation (52 atoms): 40 s on 4 vCPUs (AMD EPYC).", "VASP, SCAN relaxation (52 atoms, 12 k-points, 13 steps): 52 min on 16 vCPUs (AMD EPYC).", "VASP, SCAN single point with band energies (52 atoms, 18 k-points, bands at 109 k-points): 44 min on 16 vCPUs (AMD EPYC).", "Together these used 32 vCPU-hours."]}}